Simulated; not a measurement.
{"material": "amorphous Ge₄₉Te₃₃Se₁₈", "family": "infrared chalcogenide glasses", "design": {"base": "Ge", "second": "Te", "second_percent": 33, "third": "Se", "third_percent": 18, "fourth": null, "fourth_percent": 0}, "nominal_atomic_percent": {"Ge": 49.0, "Se": 18.0, "Te": 33.0}, "method": "One cell of this glass, which learned potentials quenched from the melt and DFT then relaxed. One cell's values scatter about the glass's. The melts were cooled under a load, which was chosen to bring six trial glasses near their measured densities. So fast a quench leaves more disorder than a real glass has, and the composition may really crystallise or unmix. VASP then calculated the cells in r²SCAN+rVV10 at one k-point, without spin. A cell counts as relaxed if no force is over 0.15 eV/Å. A learned potential proposes how the ions follow a strain or a field, and directions in which it slides are pinned. That can leave one cell's modulus a fifth too high. The moduli are Voigt's averages, an upper bound. Neighbours are counted within 0.4 Å of the sum of their covalent radii but not across four-membered rings, and their means are over the atoms. The mean bond length averages each kind of bond's median. The formation energy is from the elements' crystals and molecules, whose runs had their own cutoff and k-meshes, with no correction. The electrons' responses are plain r²SCAN's. The spectrum is of independent electrons on a finer mesh, with the empty bands raised by HSE06's shift. Tauc's line is fitted where α is 100,000 to 400,000 per cm. The index is at 1550 nm, from that spectrum alone. The index leaves out the defects' absorption, below the Tauc gap or under 0.25 eV in r²SCAN. A nearly gapless cell's index can be a fifth from the others'.", "check_against_measurements": {"summary": "Against measurements on chalcogenide films and glasses, this method's mean error, and its root-mean-square error in a change, were: density 3% low and 4% (32 cases, and 1 with no value); Young's modulus 14% low and 20% (32 cases); index 7% high and 11% (18 cases); dielectric constant κ 4% high and 24% (8 cases, and 2 with no value); Tauc gap 22% low and 29% (27 cases). Over amorphous materials of all sorts, they were 1% high and 2% for 50 bond lengths, and 1% high and 13% for 53 coordination numbers. Between like materials the Tauc gap did no better than predicting no change. There were too few cases to judge dielectric constant κ. No formation energy or thermal conductivity was compared.", "properties": {"density": {"bar": "met", "least_change_taken_as_resolved": "10%"}, "Young's modulus": {"bar": "missed, with an error in a change of 20%, against a bar of 13% and 44% for predicting no change", "least_change_taken_as_resolved": "22%"}, "refractive index": {"bar": "missed, with an error in a change of 11%, against a bar of 3.5% and 22% for predicting no change", "least_change_taken_as_resolved": "13%"}, "mean bond length": {"bar": "missed, with an error in a change of 2.7% among films, against a bar of 2% and 22% for predicting no change", "least_change_taken_as_resolved": "4%"}, "mean coordination number": {"bar": "missed, with an error in a change of 13% (15% among films), against a bar of 10% and 69% for predicting no change", "least_change_taken_as_resolved": "17%"}}, "failed": {"Tauc gap, between like materials": "an error in a change of 29%, against a bar of 9% and 24% for predicting no change"}}, "atoms_in_the_cell": {"Ge": 49, "Se": 18, "Te": 33}, "density_g_per_cm3": 5.248, "youngs_modulus_gpa": 26.042, "mean_coordination": 2.98, "mean_bond_length_angstrom": 2.651, "formation_energy_ev_per_atom": 0.005, "static_dielectric_constant": 31.998, "refractive_index": 4.66, "tauc_gap_ev": 0.417, "bulk_modulus_gpa": 20.77, "shear_modulus_gpa": 10.086, "electronic_dielectric_constant": 16.335, "hse06_gap_between_levels_at_gamma_ev": 0.675, "failures": [], "structure_from_the_learned_potential": {"cubic_cell_side_angstrom": 14.233, "positions_angstrom": {"Ge": [[3.759, 5.009, 10.651], [2.355, 4.889, 2.687], [5.122, 0.876, 12.641], [10.042, 5.489, 10.577], [4.439, 8.636, 5.396], [12.115, 8.097, 9.366], [1.079, 12.813, 13.953], [12.707, 1.552, 0.016], [5.002, 5.277, 12.955], [12.146, 6.046, 0.95], [4.302, 4.62, 6.228], [3.236, 7.005, 9.119], [13.448, 5.814, 11.784], [8.005, 7.317, 13.46], [14.035, 9.955, 5.418], [9.394, 12.446, 1.295], [10.825, 13.694, 13.916], [1.039, 13.579, 8.836], [4.834, 1.834, 2.979], [9.985, 8.02, 3.588], [2.555, 1.863, 13.723], [4.518, 9.594, 9.893], [8.971, 13.522, 12.18], [12.801, 2.597, 7.894], [2.242, 12.268, 7.041], [7.746, 11.278, 12.31], [12.494, 4.646, 3.244], [4.597, 11.987, 10.688], [3.908, 1.008, 10.125], [11.746, 0.419, 3.729], [12.461, 12.707, 11.072], [10.135, 5.523, 7.289], [2.42, 8.524, 1.951], [4.702, 12.607, 7.092], [0.58, 9.428, 11.56], [9.082, 12.215, 4.962], [11.764, 1.869, 10.272], [13.414, 9.108, 13.693], [1.056, 1.312, 2.692], [5.922, 10.23, 2.465], [7.085, 5.277, 9.352], [13.254, 12.587, 5.12], [0.304, 8.347, 3.463], [8.479, 3.354, 13.84], [8.373, 1.453, 3.42], [10.462, 8.961, 5.978], [6.633, 11.78, 4.484], [6.331, 5.975, 2.456], [1.051, 3.128, 8.789]], "Se": [[2.558, 1.377, 7.975], [7.354, 5.08, 12.226], [10.532, 11.525, 3.196], [5.695, 13.67, 9.069], [3.609, 10.181, 3.479], [5.284, 3.512, 9.599], [1.792, 3.649, 11.094], [2.577, 13.202, 10.988], [11.642, 11.552, 12.916], [12.314, 8.18, 2.333], [2.794, 2.756, 4.015], [5.513, 13.819, 5.189], [3.99, 6.124, 4.155], [12.021, 5.481, 8.853], [12.692, 8.306, 6.642], [0.643, 2.979, 0.787], [0.302, 7.469, 10.138], [10.22, 11.228, 6.8]], "Te": [[3.054, 13.968, 1.169], [10.875, 3.472, 12.281], [11.131, 7.427, 12.179], [3.108, 9.42, 12.183], [7.033, 9.202, 10.807], [10.248, 5.413, 4.628], [8.68, 10.136, 0.235], [13.809, 11.047, 9.611], [5.496, 12.327, 13.185], [5.453, 6.731, 7.533], [10.28, 13.779, 9.9], [1.939, 9.651, 7.023], [6.167, 10.474, 6.84], [13.299, 2.478, 4.611], [0.517, 6.688, 14.028], [9.036, 5.729, 1.234], [7.209, 13.774, 1.992], [4.879, 3.174, 0.432], [1.594, 13.096, 4.665], [8.658, 3.52, 7.984], [6.719, 3.293, 4.227], [12.885, 14.101, 7.474], [7.508, 1.393, 11.596], [6.984, 8.195, 4.004], [9.528, 0.523, 5.608], [13.794, 0.713, 11.696], [0.778, 10.523, 1.165], [13.304, 13.593, 1.467], [9.091, 7.819, 7.927], [1.852, 5.291, 7.47], [0.345, 5.838, 4.39], [5.339, 7.475, 0.213], [10.391, 2.197, 1.946]]}}, "structure_relaxed_by_dft": {"cubic_cell_side_angstrom": 14.274, "positions_angstrom": {"Ge": [[3.76, 4.894, 10.684], [2.447, 4.912, 2.731], [5.26, 0.8, 12.626], [10.046, 5.503, 10.469], [4.38, 8.732, 5.48], [12.211, 8.1, 9.388], [1.068, 12.859, 14.043], [12.968, 1.864, 0.011], [4.945, 5.164, 12.999], [12.204, 6.183, 1.032], [4.203, 4.629, 6.294], [3.336, 6.973, 9.202], [13.45, 5.855, 11.868], [7.776, 7.329, 13.417], [14.113, 9.967, 5.423], [9.36, 12.48, 1.249], [10.883, 13.766, 13.997], [1.01, 13.685, 8.828], [4.796, 1.795, 3.094], [9.886, 8.162, 3.605], [2.795, 1.841, 13.807], [4.34, 9.632, 9.959], [9.023, 13.589, 12.204], [12.839, 2.505, 7.806], [2.24, 12.327, 7.071], [7.842, 11.233, 12.184], [12.584, 4.764, 3.279], [4.583, 12.045, 10.706], [3.908, 1.026, 10.123], [11.711, 0.424, 3.693], [12.559, 12.736, 11.215], [10.217, 5.549, 7.241], [2.418, 8.714, 1.902], [4.71, 12.587, 7.131], [0.492, 9.53, 11.683], [9.121, 12.267, 4.968], [11.887, 1.923, 10.306], [13.323, 9.149, 13.824], [1.091, 1.344, 2.79], [6.006, 10.267, 2.506], [7.155, 5.296, 9.314], [13.359, 12.539, 4.929], [0.413, 8.357, 3.499], [8.442, 3.434, 13.927], [8.339, 1.448, 3.444], [10.453, 8.97, 6.002], [6.68, 11.805, 4.495], [6.281, 5.841, 2.421], [1.05, 3.043, 8.772]], "Se": [[2.652, 1.397, 7.912], [7.266, 5.087, 12.208], [10.549, 11.609, 3.16], [5.686, 13.708, 9.069], [3.709, 10.296, 3.498], [5.395, 3.49, 9.658], [1.839, 3.416, 11.078], [2.562, 13.28, 10.992], [11.647, 11.539, 13.003], [12.429, 8.207, 2.47], [2.794, 2.78, 4.132], [5.545, 13.829, 5.268], [3.99, 6.116, 4.242], [12.114, 5.474, 8.814], [12.717, 8.329, 6.59], [0.825, 3.003, 0.807], [0.336, 7.514, 10.281], [10.249, 11.237, 6.802]], "Te": [[3.113, 13.983, 1.19], [10.866, 3.534, 12.192], [11.152, 7.458, 12.067], [3.016, 9.595, 12.31], [6.841, 9.029, 10.845], [10.233, 5.516, 4.563], [8.729, 10.161, 0.191], [13.886, 11.11, 9.675], [5.63, 12.348, 13.195], [5.482, 6.702, 7.537], [10.461, 13.853, 9.961], [1.949, 9.678, 7.072], [6.194, 10.464, 6.876], [13.284, 2.516, 4.589], [0.442, 6.681, 14.178], [8.916, 5.729, 1.16], [7.156, 13.789, 2.013], [5.097, 3.147, 0.532], [1.651, 13.118, 4.641], [8.775, 3.531, 7.95], [6.688, 3.262, 4.336], [12.892, 14.048, 7.316], [7.559, 1.381, 11.467], [6.997, 8.117, 3.997], [9.52, 0.535, 5.632], [13.847, 0.747, 11.811], [0.611, 10.652, 1.268], [13.316, 13.835, 1.378], [9.154, 7.816, 8.006], [1.803, 5.357, 7.615], [0.417, 5.873, 4.459], [5.179, 7.34, 0.196], [10.343, 2.154, 1.929]]}}, "run_times": ["melt and quench on a learned NEP in LAMMPS, and an anneal on PET-MAD-S 1.6, 6 runs (100 atoms): 792 to 1,772 s each on 4 vCPUs (AMD EPYC, Intel Xeon).", "r²SCAN+rVV10 relaxation in VASP, 5 runs (100 atoms): 545 to 839 s each on 16 vCPUs (AMD EPYC, Intel Xeon).", "r²SCAN response to a field in VASP, with no result: 128 s on 16 vCPUs (AMD EPYC).", "r²SCAN+rVV10 elastic constants in VASP, with no result: 307 s on 16 vCPUs (AMD EPYC).", "HSE06 levels in VASP, 4 runs (100 atoms): 202 to 253 s each on 16 vCPUs (AMD EPYC, Intel Xeon).", "r²SCAN optical spectrum in VASP, 4 runs (100 atoms): 464 to 769 s each on 16 vCPUs (AMD EPYC, Intel Xeon).", "r²SCAN response to a field in VASP, 3 runs (100 atoms): 1,981 to 3,556 s each on 16 vCPUs (AMD EPYC, Intel Xeon).", "r²SCAN+rVV10 force constants in VASP, 3 runs (100 atoms): 561 to 768 s each on 16 vCPUs (AMD EPYC).", "r²SCAN+rVV10 elastic constants in VASP, 4 runs (100 atoms): 1,130 to 1,363 s each on 16 vCPUs (AMD EPYC)."]}